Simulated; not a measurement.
{"formula": "KGaHfCl6", "space_group": "P-31c", "property": "effective masses", "method": {"name": "r²SCAN+rVV10 without spin–orbit coupling or phonons, as the bare bands' conductivity masses, averaged over each edge's carriers at 300 K", "program": "The DFT code and BoltzTraP2 26.3.1", "known_error": "In our tests against HSE06 with spin–orbit coupling, r²SCAN's mean masses were 8% off for the electrons of 12 semiconductors and 13% off for the holes of nine, which were mostly too light."}, "notes": ["A carrier's mass is the harmonic mean over directions.", "The distance to the next band is the least at one k-point, among the states within 0.1 eV of the edge.", "The remaining notes are on the crystal's structure and ground state.", "The gap of a halide in r²SCAN+rVV10 is typically 25 to 35% too narrow, by our tests."], "structure": {"cell": {"a": 7.356, "c": 11.229}, "sites": [["K", "2c", "1/3", "2/3", 0.25], ["Ga", "2b", 0, 0, 0], ["Hf", "2d", "2/3", "1/3", 0.25], ["Cl", "12i", 0.0642, 0.3901, 0.624]], "relaxed_in": "r²SCAN+rVV10", "starting_structure": "a calculated one from the Alexandria database"}, "values": {"electron_mass_mₑ": 1.5, "electron_masses_by_direction_mₑ": {"in the ab plane": 1.7, "along c": 1.2}, "electron_density_of_states_mass_mₑ": 2.9, "effective_density_of_conduction_states_at_300_K_per_cm3": 1.3e+20, "conduction_bottom_at": "M", "distance_to_the_next_conduction_band_eV": 0.21, "hole_mass_mₑ": 0.84, "hole_masses_by_direction_mₑ": {"in the ab plane": 0.74, "along c": 1.1}, "hole_density_of_states_mass_mₑ": 0.82, "effective_density_of_valence_states_at_300_K_per_cm3": 1.9e+19, "valence_top_at": "Γ", "distance_to_the_next_valence_band_eV": 0.37}, "ground_state": {"method": "r²SCAN+rVV10", "program": "dft", "energy_above_hull_meV_per_atom": 72, "magnetic_order": "none"}, "run_times": {"this_property": ["r²SCAN+rVV10 single point with band energies, 5 runs (18 atoms, 18 k-points): from 14 s (bands at 24 k-points) to 73 s (bands at 320 k-points) on 16 vCPUs (Intel Xeon), summing to 3.3 min.", "r²SCAN+rVV10 single point with band energies (18 atoms, 18 k-points, bands at 12 k-points): 26 s on 4 vCPUs (Intel Xeon).", "BoltzTraP2, band interpolation and Boltzmann transport (18 atoms, 8 bands, 314 irreducible k-points): 12 s on 4 vCPUs (Intel Xeon).", "Together these used 55 vCPU-minutes."]}}